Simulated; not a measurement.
{"formula": "Ba2CePuO6", "space_group": "P2_1/c", "property": "refractive index and optical absorption", "method": {"name": "r²SCAN by independent particles, moved to HSE06's gap, without excitons, local fields, phonons or spin–orbit coupling", "program": "dft", "known_error": "We have no test on magnets, and in our tests on 54 other crystals with direct gaps over 1.2 eV, it missed the refractive index measured below the gap by 3% on average."}, "notes": ["Spin–orbit coupling, which is left out, splits a partly filled f shell, and may change the gap and this spectrum markedly.", "The onsets share the error of HSE06's gap. We have no test on such magnets, and in our tests on four magnetic dioxides of actinides HSE06 missed the measured gap by 0.3 eV on average.", "The remaining notes are on the crystal's structure and ground state.", "A partly filled 5f shell has several states in r²SCAN, and a calculation can end in one that is up to 0.1 eV per atom above the lowest, with another gap and another ranking of the magnetic orders.", "r²SCAN puts the filled 5f levels of plutonium too high and the empty ones too low, so the real gap may be much wider than r²SCAN's, as it was by 1.5 to 2 eV in our tests of three dioxides.", "With spin–orbit coupling a gap in r²SCAN is usually too narrow, so it needn't be nearer the real one than the gap without.", "r²SCAN can choose the wrong magnetic order, or give one to a crystal that really has none."], "caution": "Some of these results are doubtful; see the notes after them.", "values": {"refractive_index_at_long_wavelengths": 2.06, "electronic_permittivity": 4.26, "refractive_index_at_589_nm": 2.13, "refractive_index_at_589_nm_by_polarisation": {"along b": 2.11, "nearly perpendicular to the bc plane": 2.13, "at 4° from c": 2.16}, "birefringence_at_long_wavelengths": 0.039, "birefringence_at_589_nm": 0.047, "abbe_number": 18, "onset_of_direct_absorption_at_1_per_μm_eV": 3.27, "onset_above_band_gap_eV": 0.27, "onset_of_direct_absorption_at_10_per_μm_eV": 3.48, "direct_absorption_at_589_nm_per_μm": 0, "efficiency_of_an_ideal_solar_cell_0.5_μm_thick_by_direct_absorption_percent": 2.4}, "structure": {"cell": {"a": 6.247, "b": 6.199, "c": 10.788, "beta": 125.61}, "sites": [["Ba", "4e", 0.2581, 0.0147, 0.7488], ["Ce", "2a", 0, 0, 0], ["Pu", "2d", 0.5, 0, 0.5], ["O", "4e", 0.1742, 0.0108, 0.2515], ["O", "4e", 0.2781, 0.73, 0.0441], ["O", "4e", 0.3126, 0.2352, 0.0449]], "relaxed_in": "r²SCAN", "starting_structure": "a calculated one from the Alexandria database"}, "ground_state": {"method": "r²SCAN", "program": "dft", "energy_above_hull_meV_per_atom": 0, "magnetic_order": "ferromagnetic", "kind_of_order_is_decided_in_this_method": false}, "notes_on_the_results": {"notes": ["Every transition is moved up by 2.16 eV, which makes the least direct gap 3.09 eV, as in HSE06. The band gap in HSE06 is 3.00 eV, and without phonons nothing is absorbed between the two.", "The transition across r²SCAN's least direct gap, at Γ, is forbidden or nearly so: its Kane energy 2|p|²/m is under 0.01 eV. The first transition at that point whose mean Kane energy is 1 eV or more lies 2.39 eV higher.", "The polarisations' onsets lie close together: their spread, from where one reaches 1 per μm to where all do, is 0.04 eV.", "Up to 10 eV, the mean ε₂, smoothed by 0.1 eV, has peaks of 2.4 at 3.7 eV and 4.1 at 7.2 eV.", "Sunlight (AM1.5G) offers 1.8 mA/cm² above the band gap of 3.00 eV, of which a film 500 nm thick on a mirror, with no reflection at its front, absorbs 1.0 by direct transitions. With only the radiative loss of a perfect absorber with that gap, a film's efficiency would be 2.4%. That is as uncertain as the absorption near the edge.", "The shift exceeds the gap that it corrects, so the strength of the absorption near the edge is uncertain. Where that absorption is strong, the index is uncertain too, even at long wavelengths. In a magnet one shift for all transitions is crude, and those within an ion's own shell, which colour many such crystals, are missing. With Pu, spin–orbit coupling could lower the edge by anything from almost nothing to about 1.2 eV, and no value from this spectrum is corrected for that. If p, d or f levels of Pu form a band edge, spin–orbit coupling mixes them, which can brighten a weak or forbidden transition, though not one that parity forbids. r²SCAN misplaces the f levels of Ce and Pu, so the transitions from or to them are unreliable.", "The remaining notes are on the crystal's structure and ground state.", "Learned potentials relaxed some other structures of this formula and put them higher, and DFT didn't calculate them, so one may still be lower.", "The ground state's moments on plutonium are the spins alone, without the orbital moments that spin–orbit coupling brings. The real moments on plutonium, and their order, may be quite different, or they may vanish.", "The magnetic order is undecided, since the lowest states are too close to rank with confidence."]}, "run_times": {"this_property": ["HSE06 single point with band energies, 2 runs (20 atoms, 24 k-points, bands at 5 k-points, spin-polarised): 5.2 to 10 min each on 16 vCPUs.", "PBEsol+U single point, 2 runs (20 atoms, 8 k-points, spin-polarised): 14 to 16 s each on 4 vCPUs (AMD EPYC).", "PBEsol+U search for the lowest filling of the orbitals (20 atoms, 8 k-points, spin-polarised, light settings): 2.4 min on 4 vCPUs (AMD EPYC).", "r²SCAN single point with independent-particle optics, 2 runs (20 atoms, 144 k-points, spin-polarised): 1.7 min (1 k-point for the optics, 95 empty bands) and 14 min (137 empty bands, k·p interpolation between the k-points) on 16 vCPUs (AMD EPYC).", "Together these used 8.5 vCPU-hours."]}}